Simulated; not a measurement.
{"formula": "PbO", "space_group": "Pbcm", "property": "Raman spectrum", "method": {"name": "harmonic modes at Γ, from force constants by displacements in r²SCAN+rVV10, and Born charges and Raman tensors by perturbation theory in r²SCAN, with Placzek's formula for a powder's areas at 532 nm and 300 K, off resonance", "program": "The DFT code, with our own scripts for the modes, their symmetries and their areas", "known_error": "In our tests on 40 insulators, half of 110 measured Raman lines were met within 1.4%, and nine in ten within 7%; the line of largest area was the one that is measured strongest in 8 of 10 crystals (whose spectra we took from memory), and no efficiency was set against a measured one."}, "notes": ["Strongest means of largest area. Widths aren't calculated, and a narrow line may stand taller.", "Only a few kinds of bond are examined in naming a mode's motion, so it may also stretch others.", "The vibrations are calculated without spin–orbit coupling, which can shift them with such heavy atoms.", "The remaining notes are on the crystal's structure and ground state.", "The crystal's relaxation began in space group Pca2_1 with 8 atoms in the primitive cell, and ended within 0.03 Å of the higher symmetry of space group Pbcm.", "The gap in r²SCAN+rVV10 is typically 20 to 30% too narrow, by our tests.", "With spin–orbit coupling a gap in r²SCAN+rVV10 is usually too narrow, so it needn't be nearer the real one than the gap without."], "caution": "Some of these results are doubtful; see the notes after them.", "values": {"lines_allowed_by_symmetry": 12, "strongest_line_cm-1": 147, "strongest_line_percent_of_area": 59, "strongest_line_efficiency_1e-9_per_cm_per_sr": 2200, "total_efficiency_1e-9_per_cm_per_sr": 3700, "lines": [{"frequency_cm-1": 57, "symmetry": "B2g", "area_percent_of_strongest": "<1", "kinetic_energy_and_motion": "Pb 100%"}, {"frequency_cm-1": 72, "symmetry": "B1g", "area_percent_of_strongest": 6, "kinetic_energy_and_motion": "Pb 96%"}, {"frequency_cm-1": 89, "symmetry": "B3g", "area_percent_of_strongest": 1, "kinetic_energy_and_motion": "Pb 100%"}, {"frequency_cm-1": 90, "symmetry": "Ag", "area_percent_of_strongest": 13, "kinetic_energy_and_motion": "Pb 98%"}, {"frequency_cm-1": 104, "symmetry": "B1g", "area_percent_of_strongest": "<1", "kinetic_energy_and_motion": "Pb 97%"}, {"frequency_cm-1": 147, "symmetry": "Ag", "area_percent_of_strongest": 100, "kinetic_energy_and_motion": "Pb 99%"}, {"frequency_cm-1": 233, "symmetry": "B2g", "area_percent_of_strongest": 5, "kinetic_energy_and_motion": "O 100%; stretches Pb–O"}, {"frequency_cm-1": 300, "symmetry": "Ag", "area_percent_of_strongest": 39, "kinetic_energy_and_motion": "O 99%"}, {"frequency_cm-1": 329, "symmetry": "B1g", "area_percent_of_strongest": "<1", "kinetic_energy_and_motion": "O 96%"}, {"frequency_cm-1": 363, "symmetry": "B3g", "area_percent_of_strongest": "<1", "kinetic_energy_and_motion": "O 100%; stretches Pb–O"}, {"frequency_cm-1": 401, "symmetry": "Ag", "area_percent_of_strongest": 3, "kinetic_energy_and_motion": "O 98%; stretches Pb–O"}, {"frequency_cm-1": 432, "symmetry": "B1g", "area_percent_of_strongest": 2, "kinetic_energy_and_motion": "O 97%; stretches Pb–O"}], "optical_modes_by_where_symmetry_allows_them": {"Raman": "4Ag + 4B1g + 2B2g + 2B3g", "infrared": "B1u + 3B2u + 3B3u", "neither Raman nor infrared": "2Au"}, "mean_electronic_permittivity": 6.21}, "structure": {"cell": {"a": 5.93, "b": 5.508, "c": 4.706}, "sites": [["Pb", "4d", 0.2298, 0.0109, 0.25], ["O", "4d", 0.1329, 0.407, 0.25]], "relaxed_in": "r²SCAN+rVV10", "starting_structure": "a calculated one from the Materials Project"}, "ground_state": {"method": "r²SCAN+rVV10", "program": "dft", "energy_above_hull_meV_per_atom": 0, "magnetic_order": "none"}, "notes_on_the_results": {"notes": ["This crystal's measured lines, matched by symmetry and order, are as quoted by Canepa et al. (arXiv:1204.2842; at 295 K).", "In the vibration at 147 cm⁻¹, with the largest move of an atom taken as 0.1 Å, the first-order changes of length include +0.03 to +0.07 Å for Pb–O (2.23 to 2.46 Å long, and changing most at 2.23).", "With a least direct gap of only 2.70 eV in r²SCAN+rVV10, the Raman strengths are rough, and in our test a gap of 1.2 eV gave ZnO the wrong strongest line. They grow fast as a gap narrows, so any error in the gap shows in them, and a laser of 2.33 eV that is near the real gap, or above it, gives other strengths, by resonance.", "In its harmonic spectrum, by frozen waves, a mode at Γ or on the zone's boundary is too soft, beside the calculation's noise, to be sure of its frequency or that it's real."]}, "run_times": {"this_property": ["r²SCAN+rVV10 finite-difference Γ-point phonons with their ground state (8 atoms, 96 k-points): 32 s on 16 vCPUs (AMD EPYC).", "r²SCAN DFPT permittivity and Born charges with their ground state (8 atoms, 96 k-points, further k-points of its own for the field's response): 15 s on 16 vCPUs (AMD EPYC).", "r²SCAN DFPT Raman tensors and χ⁽²⁾ with their ground state (8 atoms, 80 k-points, 252-point k-mesh for the density and further k-points of its own for the field's response): 76 s on 16 vCPUs (AMD EPYC).", "Together these used 33 vCPU-minutes."]}}